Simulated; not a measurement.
{"formula": "C18H28N4O2S2Si", "space_group": "P-1", "property": "effective masses", "method": {"name": "r²SCAN+rVV10 without spin–orbit coupling or phonons, as the bare bands' conductivity masses, averaged over each edge's carriers at 300 K", "program": "The DFT code and BoltzTraP2 26.3.1"}, "notes": ["A carrier's mass is the harmonic mean over directions.", "The distance to the next band is the least at one k-point, among the states within 0.1 eV of the edge.", "Coordinates of k are in the reciprocal axes of the conventional cell.", "The remaining notes are on the crystal's structure and ground state.", "In a crystal of molecules, the gap in r²SCAN+rVV10 was typically 35 to 45% narrower than by G₀W₀ in our tests."], "values": {"electron_mass_mₑ": 8.6, "electron_masses_by_direction_mₑ": {"at 14° from the normal to the bc plane": 4.5, "at 19° from the normal to the ac plane": 12, "at 11° from c": 25}, "electron_density_of_states_mass_mₑ": 10, "effective_density_of_conduction_states_at_300_K_per_cm3": 7.9e+20, "conduction_bottom_at": "near k = (0.33, 0.2, 0.33)", "distance_to_the_next_conduction_band_eV": 0.01, "hole_mass_mₑ": 8.0, "hole_masses_by_direction_mₑ": {"at 23° from [1−11]": 5.5, "at 13° from [011]": 10, "at 20° from a": 10}, "hole_density_of_states_mass_mₑ": 8.0, "effective_density_of_valence_states_at_300_K_per_cm3": 5.6e+20, "valence_top_at": "near k = (0.07, −0.36, 0.34)", "distance_to_the_next_valence_band_eV": 0.12}, "structure": {"cell": {"a": 6.852, "b": 8.578, "c": 9.112, "alpha": 75.25, "beta": 86.02, "gamma": 81.94}, "sites": [["N", "2i", 0.1375, 0.8166, 0.1194], ["N", "2i", 0.1278, 0.9499, 0.8214], ["H", "2i", -0.0135, 0.5872, 0.8401], ["H", "2i", -0.0048, 0.1587, 0.5637], ["H", "2i", 0.1916, 0.655, 0.6385], ["H", "2i", 0.1973, 0.1825, 0.7623], ["H", "2i", 0.1886, 0.0374, 0.4912], ["H", "2i", 0.2164, 0.2375, 0.494], ["H", "2i", 0.3296, 0.4505, 0.0397], ["H", "2i", 0.3153, 0.8295, 0.5889], ["H", "2i", 0.3518, 0.3781, 0.8714], ["H", "2i", 0.3886, 0.6702, 0.7455], ["H", "2i", 0.4834, 0.2664, 0.03], ["H", "2i", 0.476, 0.8552, 0.3448], ["H", "2i", 0.5056, 0.0175, 0.839], ["H", "2i", 0.4806, 0.0658, 0.3209], ["Si", "1a", 0, 0, 0], ["C", "2i", 0.0183, 0.2968, 0.1327], ["C", "2i", 0.1216, 0.8075, 0.7927], ["C", "2i", 0.1772, 0.2465, 0.0493], ["C", "2i", 0.1549, 0.128, 0.5571], ["C", "2i", 0.205, 0.7057, 0.215], ["C", "2i", 0.2354, 0.0764, 0.7167], ["C", "2i", 0.2603, 0.7397, 0.6831], ["C", "2i", 0.3441, 0.3425, 0.9958], ["C", "2i", 0.4591, 0.0387, 0.7228], ["O", "2i", 0.1954, 0.1071, 0.0127], ["S", "2i", 0.2981, 0.5556, 0.3445]], "relaxed_in": "r²SCAN+rVV10", "starting_structure": "a measured one from the Crystallography Open Database"}, "ground_state": {"method": "r²SCAN+rVV10", "program": "dft", "energy_above_hull_meV_per_atom": 172, "magnetic_order": "none"}, "notes_on_the_results": {"notes": ["The remaining notes are on the crystal's structure and ground state.", "Its volume ends 6% smaller than in the measured structure from which it began. The calculation leaves out thermal and zero-point expansion."], "on_the_method": {"known_error": "We have no test on crystals of molecules or on bands as narrow as its electrons' and holes', whose masses depend strongly on the functional, and whose real carriers often hop as small polarons."}}, "run_times": {"this_property": ["r²SCAN+rVV10 single point with band energies, 6 runs (55 atoms, 24 k-points): from 9 s (bands at 2 k-points) to 36 s (bands at 320 k-points) on 16 vCPUs (AMD EPYC), summing to 2.3 min.", "BoltzTraP2, band interpolation and Boltzmann transport (55 atoms, 6 bands, 338 irreducible k-points): 4 s on 4 vCPUs (AMD EPYC).", "Together these used 37 vCPU-minutes."]}}